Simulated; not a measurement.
{"formula": "Sc4Ni2PtAu", "space_group": "R-3m", "property": "magnetic ground state among collinear orders", "method": {"name": "r²SCAN", "program": "dft", "known_error": "On metals of V to Ni other than oxides and halides in our tests, it told rightly whether a magnet has a net moment or is an antiferromagnet in 82 of 96, made strong magnets' net moments 14% too large on average, and gave moments to 13 of 22 that have no magnetic order. Its competing phases and elements may have used any of our builds. Put on one zero, their energies agreed within 0.13 meV per atom in nine of ten, but about one magnetic run in fifty ended in another state."}, "notes": ["The moments are spins alone, and a site's is that within a sphere whose radius is about 0.4 of its atom's shortest bond.", "The values leave out spin–orbit coupling.", "Plain r²SCAN's moments in the antiferromagnetic metals that we tested were about right where the measured ones are large, but 1 to 2 μB too high where those are about 2 μB or less. Plain r²SCAN also gives moments, small or large, to many metals that have no magnetic order."], "structure": {"cell": {"a": 4.591, "c": 22.582}, "sites": [["Sc", "6c", 0, 0, 0.1227], ["Sc", "6c", 0, 0, 0.3734], ["Ni", "6c", 0, 0, 0.2527], ["Pt", "3a", 0, 0, 0], ["Au", "3b", 0, 0, 0.5]], "relaxed_in": "r²SCAN", "starting_structure": "a calculated one from the Alexandria database"}, "values": {"magnetic_order": "antiferromagnetic", "kind_of_order_is_decided_in_this_method": false, "net_moment_μB_per_formula_unit": 0.0, "site_moments_μB": {"Ni": [0.24, -0.24]}}, "ground_state": {"method": "r²SCAN", "program": "dft", "energy_above_hull_meV_per_atom": 24}, "notes_on_the_results": {"notes": ["The magnetic order is undecided, since the lowest states are too close to rank with confidence. The values are for one of them. Spins are opposed in all of the Ni–Ni pairs at 4.50 Å and in none at 4.59 Å. The spins form alternating (001) layers, 3.6 to 3.9 Å apart. Only some starts reach its moments, and DFT often gives such a metal moments that the real one lacks, so this one's may not be real.", "This is the lowest state found from ten collinear starts. With the full k-points, and relaxed only where that promised a gain, this state lies 0.8 meV per Ni below the state without moments. Relaxing this order promised next to no gain, so its structure is the one to which the parallel start relaxed."]}}